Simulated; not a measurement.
{"formula": "CaLa2MgNi", "space_group": "P4/mmm", "property": "optical response and colour of a metal", "method": {"name": "r²SCAN", "program": "dft", "known_error": "In our tests on 21 metals, its reflectance near 633 nm missed the measured one by 4 percentage points in the median, but by 19 to 28 in copper, TiN and AuAl₂, and in an earlier test by 38 in VN."}, "notes": ["The spectrum is that of independent particles, without local fields or spin–orbit coupling. The free electrons' damping isn't calculated, but taken as 0.1 eV. The transitions between bands are smeared by 0.1 eV, and their lifetimes, which would smooth peaks and dips, are left out.", "A reflectance is a flat surface's at normal incidence, and the colour is that of its mirror reflection in daylight. They and ε are means over polarisations. The film is free-standing and has that mean ε, and the sunlight is AM1.5G. The sphere is far smaller than the wavelength, and a value for a range is a mean over photon energy.", "r²SCAN misplaces the f levels of La, so the transitions from or to them are unreliable.", "The lowest plasmon is taken as the first energy at which ε₁ rises through zero with an ε₂ under 2, or under 5 if that zero is sharp. The strongest peak of energy loss can lie far higher. Over 8 eV ε₁ often grazes zero, so the plasmon can be many eV wide, and another zero could have counted. Its energy hasn't been tested against measurement."], "values": {"unscreened_plasma_energy_of_free_electrons_eV": 3.31, "least_unscreened_plasma_energy_over_polarisations_eV": 2.89, "polarisation_of_plasmon_and_onset": "across c", "lowest_plasmon_eV": 10.39, "interband_onset_eV": null, "reflectance_percent": {"450 nm": 48, "550 nm": 59, "633 nm": 59, "650 nm": 58}, "permittivity_at_633_nm": {"ε1": -4.1, "ε2": 18}, "interband_ε2": {"0.5 eV": 61, "0.75 eV": 40, "1 eV": 26, "1.25 eV": 23, "1.5 eV": 18, "2 eV": 17, "3 eV": 8.1, "5 eV": 4.2}, "plasmonic_quality_−ε1/ε2_at_633_nm": 0.23, "colour_CIELAB": {"L*": 81, "a*": -4, "b*": 9, "C*": 10}, "sunlight_absorbed_by_an_opaque_piece_percent": 41, "daylight_through_a_10_nm_film_percent": 30, "width_of_hyperbolic_range_eV": 0.0, "absorption_of_a_small_sphere_in_water_um2_per_um3": {"400 to 700 nm": 26, "700 to 1350 nm": 6.7}, "mean_interband_ε2_from_800_to_2500_nm": 31}, "structure": {"cell": {"a": 5.463, "c": 5.263}, "sites": [["Ca", "1a", 0, 0, 0], ["La", "2e", 0, 0.5, 0.5], ["Mg", "1c", 0.5, 0.5, 0], ["Ni", "1d", 0.5, 0.5, 0.5]], "relaxed_in": "r²SCAN", "starting_structure": "a calculated one from the Alexandria database"}, "ground_state": {"method": "r²SCAN", "program": "dft", "energy_above_hull_meV_per_atom": 99, "magnetic_order": "none"}, "notes_on_the_results": {"notes": ["The free electrons' plasma energy is 3.31 eV (3.5 across c and 2.9 along c). The plasmon is given for light polarised across c, where the crystal conducts best. That polarisation's ε₁ first rises through zero at 1.52 eV, but with an ε₂ of 20 that is too damped to count as a plasmon. The lowest zero that is sharp, or has little loss, is the plasmon at 10.39 eV.", "Up to 8 eV, the mean ε₂ of the transitions between bands has local peaks of 4.8 at 5.4 eV and 2.1 at 7.3 eV. For light polarised across c, the ε₂ of the transitions between bands is already over 1 at 0.3 eV, the lowest energy that is looked at, so no onset is given. A clear window, in which it stays under 1 just above the plasmon, is looked for only where the plasmon lies under 5 eV.", "At 633 nm, depending on the polarisation, it reflects 57% across c and 61% along c, a contrast of 4 points.", "Between 0.5 and 5 eV, a small sphere of it in water absorbs with its most prominent peak at 4.64 eV, where its cross-section for each volume is 106 μm² per μm³ and ε is −2.7 + 4.3i for the polarisation that absorbs most. The sphere's plasmon needs ε₁ near −3.5 and a small ε₂.", "From 4.84 eV to 5.46 eV, ε₁ is negative for one polarisation and positive for another, and that is the widest of several such stretches. But to count as hyperbolic it has to be larger in size than ε₂ in both, and no such range is 0.05 eV wide. Within that stretch it comes nearest at 5.20 eV, where ε is −2.3 + 4.9i across c and 1.2 + 3.4i along c."]}, "run_times": {"this_property": ["r²SCAN single point with independent-particle optics (5 atoms, 360 k-points, 180-point k-mesh for the optics, 109 bands, k·p interpolation between the k-points): 53 s on 4 vCPUs (Intel Xeon)."]}}